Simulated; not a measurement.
{"formula": "Nb2FeAu", "space_group": "P4/mmm", "property": "plasma frequency and Fermi velocity", "method": {"name": "r²SCAN", "program": "The DFT code and BoltzTraP2 26.3.1", "known_error": "In our tests on 28 metals, its plasma frequencies missed the measured ones by 13% in the median and were mostly too high, most of all in the magnets Fe and FeSn, at 1.7 and 2.6 times the measured."}, "notes": ["BoltzTraP2 interpolated the bands from 1776 irreducible k-points. The sums over the Fermi surface are at 300 K, without spin–orbit coupling. The plasma frequency is Drude's, unscreened. All electrons are taken to have one mean free path λ, which isn't calculated. Correlations that make electrons heavier are left out.", "These are the figures of the magnetic order that is given, and can change much with that order.", "The remaining notes are on the crystal's structure and ground state.", "r²SCAN puts the magnetic metals Cr, Fe and Co too low in energy beside many of their compounds, so one that has been made can seem unstable, most of all where that element is among its competing phases.", "r²SCAN can give a metal moments that are too large, or that the real one lacks, and can choose the wrong order."], "caution": "The crystal's structure or ground state is in some doubt; see the notes after the results.", "values": {"plasma_frequency_eV": 4.5, "rms_fermi_velocity_1e5_m_per_s": 3.93, "resistivity_times_mean_free_path_1e-16_ohm_m2": 10.1, "lowest_plasma_frequency_eV": 3.68, "highest_plasma_frequency_eV": 4.85, "resistivity_times_mean_free_path_along_best_axis_1e-16_ohm_m2": 8.89, "resistivity_times_mean_free_path_along_worst_axis_1e-16_ohm_m2": 14.0}, "structure": {"cell": {"a": 2.91, "c": 7.6}, "sites": [["Nb", "2g", 0, 0, 0.218], ["Fe", "1c", 0.5, 0.5, 0], ["Au", "1d", 0.5, 0.5, 0.5]], "relaxed_in": "r²SCAN", "starting_structure": "a calculated one from the Alexandria database"}, "ground_state": {"method": "r²SCAN", "program": "dft", "energy_above_hull_meV_per_atom": 112, "magnetic_order": "antiferromagnetic"}, "notes_on_the_results": {"notes": ["The plasma frequency is 4.85 eV in the ab plane and 3.68 along c, with a root mean square of 4.50. On their own k-mesh, these sums have 0.81 states per eV and atom at the Fermi level.", "The resistivity times λ is 8.89 × 10⁻¹⁶ Ω m² in the ab plane and 14.0 along c, with a harmonic mean of 10.1.", "The remaining notes are on the crystal's structure and ground state.", "In its magnetic order, a distortion strains the crystal by up to 1.1%, which is averaged out in the structure that is given."]}, "run_times": {"this_property": ["r²SCAN single point with band energies, 9 runs (8 atoms, 2,048 k-points, spin-polarised): from 25 s (bands at 117 k-points) to 83 s (bands at 320 k-points) on 16 vCPUs, summing to 7.0 min.", "BoltzTraP2, band interpolation and Boltzmann transport, 4 runs (8 atoms): from 7 s (12 bands, 117 irreducible k-points) to 31 s (14 bands, 1,776 irreducible k-points) on 4 vCPUs (AMD EPYC), summing to 58 s.", "Together these used 1.9 vCPU-hours."]}}